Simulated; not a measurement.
{"formula": "C36H30Br2MnO2P2", "space_group": "P1", "property": "relaxed structure and formation energy", "method": {"name": "r²SCAN+rVV10", "program": "dft", "known_error": "On molecular and organic crystals with hydrogen in our tests, none with a Hubbard U, it put 14 formation energies 0.1 eV per atom below their measured enthalpies, and made volumes 5% too small, on average. Its competing phases and elements may have used any of our builds. Put on one zero, their energies agreed within 0.13 meV per atom in nine of ten, but about one magnetic run in fifty ended in another state."}, "notes": ["The hull is built from a list of measured and predicted phases of these elements, in the same method. Most of those were relaxed by a learned potential and then loosely by DFT, which in a few left the potential's cell as it was.", "In our tests the cohesive energies of 22 transition metals missed by 0.4 eV per atom on average, and a compound carries its elements' errors in proportion.", "The formation energy leaves out zero-point energy, which matters with so much hydrogen.", "The cohesive energy is relative to free atoms, and not to free molecules.", "An organic compound can lie far above the hull and still keep, since its bonds change only over high barriers.", "The groups are judged by their atoms' distances, and leave out bonds to metals.", "A label such as H1 counts that element's sites, in the structure's order.", "Our list of phases has no other structure of this formula, so none was compared.", "Without a U, the gap in r²SCAN+rVV10 of a compound with moments on an open d shell can be several times too narrow.", "r²SCAN+rVV10 can choose the wrong magnetic order, or give one to a crystal that really has none."], "caution": "Some of these results are doubtful; see the notes after them.", "values": {"formation_energy_eV_per_atom": -0.123, "energy_above_hull_meV_per_atom": 155, "cohesive_energy_eV_per_atom": 5.15, "band_gap_eV": 2.97, "gap_is_direct": false, "least_direct_gap_eV": 3.0, "density_g_per_cm3": 1.59, "volume_Å3_per_atom": 11.06, "magnetic_order": "ferromagnetic", "kind_of_order_is_decided_in_this_method": false, "net_moment_μB_per_formula_unit": 5.0, "covalent_groups_of_non_metals_per_formula_unit": {"C18H15OP": 2}, "dimensions_of_bonding": 0, "is_polar": true, "nearest_neighbours_Å": {"H–C": 1.08, "C–C": 1.38, "P–O": 1.51, "Mn–O": 2.02, "Mn–Br": 2.46}, "neighbours": {"Mn": "2 O at 2.02 Å (99° apart) and 2 Br at 2.46 and 2.47 Å [MnO₂Br₂ tetrahedron, angles 99 to 116°]", "H1, H2, H3, H4, H5, H6, H7, H8, H9, H10, H11, H12, H13, H14, H15, H16, H17, H18, H19, H20, H21, H22, H23, H24, H25, H26, H27, H28, H29 and H30": "1 C at 1.08 to 1.09 Å", "C1, C2, C21, C26, C28 and C34": "2 C at 1.40 Å (120° apart) and 1 P at 1.78 to 1.80 Å", "C3, C4, C5, C6, C7, C8, C9, C10, C11, C12, C13, C14, C15, C16, C17, C18, C19, C20, C22, C23, C24, C25, C27, C29, C30, C31, C32, C33, C35 and C36": "1 H at 1.08 to 1.09 Å and 2 C at 1.38 to 1.40 Å (C–C–C 119 to 120°)", "P1 and P2": "1 O at 1.51 Å and 3 C at 1.78 to 1.80 Å", "O1 and O2": "1 P at 1.51 Å and 1 Mn at 2.02 Å (P–O–Mn 145 to 157°)", "Br1 and Br2": "1 Mn at 2.46 to 2.47 Å"}, "lowest_mixture_of_other_formulas": [{"formula": "C", "share_of_atoms": 0.373}, {"formula": "C4H12PBr", "space_group": "P6_3mc", "share_of_atoms": 0.305, "formation_energy_eV_per_atom": -0.288}, {"formula": "CH4", "space_group": "I-43m", "share_of_atoms": 0.259, "formation_energy_eV_per_atom": -0.258, "structure_is_from": "the Materials Project"}, {"formula": "Mn2P2O7", "space_group": "C2/m", "share_of_atoms": 0.043, "formation_energy_eV_per_atom": -2.381}, {"formula": "MnBr2", "space_group": "P-3m1", "share_of_atoms": 0.016, "formation_energy_eV_per_atom": -1.219, "structure_is_from": "the Materials Project"}, {"formula": "MnP4", "space_group": "P-1", "share_of_atoms": 0.003, "formation_energy_eV_per_atom": -0.375, "structure_is_from": "the Materials Project"}], "energy_above_that_mixture_meV_per_atom": 155}, "structure": {"cell": {"a": 9.841, "b": 9.89, "c": 10.503, "alpha": 65.22, "beta": 62.78, "gamma": 88.62}, "sites": [["Mn", "1a", 0.0014, 0.0016, 0.0027], ["H", "1a", 0.0116, 0.7493, 0.852], ["H", "1a", 0.016, 0.6155, 0.4692], ["H", "1a", 0.06, 0.1557, 0.5597], ["H", "1a", 0.125, 0.6913, 0.1785], ["H", "1a", 0.1608, 0.23, 0.2709], ["H", "1a", 0.197, 0.4993, 0.0799], ["H", "1a", 0.1579, 0.9046, 0.2771], ["H", "1a", 0.1629, 0.964, 0.4815], ["H", "1a", 0.2469, 0.3483, 0.7133], ["H", "1a", 0.2793, 0.7296, 0.8005], ["H", "1a", 0.2955, 0.2295, 0.0437], ["H", "1a", 0.4001, 0.5314, 0.7249], ["H", "1a", 0.3388, 0.2433, 0.5285], ["H", "1a", 0.3815, 0.8218, 0.1141], ["H", "1a", 0.3781, 0.5198, 0.3583], ["H", "1a", 0.3988, 0.9573, 0.5113], ["H", "1a", 0.4331, 0.2463, 0.1877], ["H", "1a", 0.4478, 0.2639, 0.7661], ["H", "1a", 0.5182, 0.5573, 0.0631], ["H", "1a", 0.5313, 0.5845, 0.8148], ["H", "1a", 0.5635, 0.1283, 0.5296], ["H", "1a", 0.6255, 0.877, 0.346], ["H", "1a", 0.69, 0.82, 0.5557], ["H", "1a", 0.7199, 0.2903, 0.0552], ["H", "1a", 0.7349, 0.3195, 0.6275], ["H", "1a", 0.8203, 0.9977, 0.8017], ["H", "1a", 0.8318, 0.025, 0.5502], ["H", "1a", 0.8317, 0.288, 0.3542], ["H", "1a", 0.8728, 0.5632, 0.1827], ["H", "1a", 0.861, 0.5743, 0.8263], ["C", "1a", 0.0305, 0.3801, 0.5323], ["C", "1a", 0.0447, 0.4499, 0.7684], ["C", "1a", 0.0482, 0.5312, 0.4256], ["C", "1a", 0.0629, 0.6622, 0.8199], ["C", "1a", 0.073, 0.2722, 0.4757], ["C", "1a", 0.1093, 0.5739, 0.2628], ["C", "1a", 0.1323, 0.3151, 0.3132], ["C", "1a", 0.151, 0.4659, 0.2068], ["C", "1a", 0.1964, 0.4376, 0.7412], ["C", "1a", 0.2143, 0.6506, 0.7912], ["C", "1a", 0.2814, 0.5394, 0.7502], ["C", "1a", 0.2585, 0.8944, 0.2952], ["C", "1a", 0.263, 0.9309, 0.4075], ["C", "1a", 0.3847, 0.8479, 0.2033], ["C", "1a", 0.3953, 0.9262, 0.4251], ["C", "1a", 0.4221, 0.2543, 0.9845], ["C", "1a", 0.4555, 0.3139, 0.4517], ["C", "1a", 0.4779, 0.469, 0.3558], ["C", "1a", 0.4989, 0.2628, 0.065], ["C", "1a", 0.5073, 0.2744, 0.8273], ["C", "1a", 0.5152, 0.838, 0.2246], ["C", "1a", 0.5215, 0.8797, 0.3341], ["C", "1a", 0.5824, 0.2488, 0.4521], ["C", "1a", 0.5853, 0.661, 0.952], ["C", "1a", 0.5925, 0.6769, 0.8111], ["C", "1a", 0.6289, 0.5589, 0.2581], ["C", "1a", 0.6608, 0.2888, 0.99], ["C", "1a", 0.6677, 0.7764, 0.9487], ["C", "1a", 0.6692, 0.3038, 0.75], ["C", "1a", 0.6812, 0.8077, 0.6669], ["C", "1a", 0.7325, 0.3384, 0.3555], ["C", "1a", 0.7556, 0.9087, 0.8039], ["C", "1a", 0.7621, 0.9238, 0.6636], ["C", "1a", 0.7465, 0.3104, 0.8313], ["C", "1a", 0.7561, 0.493, 0.2581], ["C", "1a", 0.9781, 0.5635, 0.8063], ["P", "1a", 0.6703, 0.7588, 0.125], ["P", "1a", 0.9516, 0.317, 0.744], ["O", "1a", 0.8284, 0.8316, 0.0817], ["O", "1a", 0.9858, 0.1607, 0.8139], ["Br", "1a", 0.2686, 0.959, 0.8758], ["Br", "1a", 0.9359, 0.0799, 0.2139]], "relaxed_in": "r²SCAN+rVV10", "before_relaxation": {"source": "a measured one from the Crystallography Open Database", "space_group": "P1", "cell": {"a": 9.973, "b": 10.191, "c": 10.538, "alpha": 65.32, "beta": 63.49, "gamma": 89.44}, "sites": [["Mn", "1a", 0, 0, 0], ["H", "1a", 0.018, 0.7397, 0.818], ["H", "1a", 0.022, 0.5955, 0.474], ["H", "1a", 0.0596, 0.179, 0.5452], ["H", "1a", 0.1226, 0.6716, 0.2022], ["H", "1a", 0.1486, 0.2538, 0.2762], ["H", "1a", 0.1821, 0.4963, 0.1072], ["H", "1a", 0.1905, 0.9053, 0.2768], ["H", "1a", 0.2016, 0.958, 0.4656], ["H", "1a", 0.2208, 0.348, 0.7578], ["H", "1a", 0.2516, 0.7114, 0.8073], ["H", "1a", 0.326, 0.2303, 0.0341], ["H", "1a", 0.3536, 0.517, 0.7753], ["H", "1a", 0.3572, 0.2764, 0.5233], ["H", "1a", 0.3935, 0.8294, 0.1248], ["H", "1a", 0.4006, 0.5267, 0.3695], ["H", "1a", 0.4161, 0.9393, 0.4984], ["H", "1a", 0.4535, 0.2507, 0.1649], ["H", "1a", 0.4593, 0.2723, 0.7762], ["H", "1a", 0.5439, 0.5756, 0.0368], ["H", "1a", 0.549, 0.6083, 0.806], ["H", "1a", 0.5605, 0.1629, 0.5015], ["H", "1a", 0.6166, 0.8633, 0.3471], ["H", "1a", 0.6794, 0.8291, 0.5741], ["H", "1a", 0.7179, 0.2863, 0.0426], ["H", "1a", 0.7255, 0.3131, 0.6484], ["H", "1a", 0.7974, 0.9852, 0.8077], ["H", "1a", 0.7986, 0.0161, 0.5789], ["H", "1a", 0.8091, 0.2944, 0.3236], ["H", "1a", 0.8555, 0.5501, 0.1692], ["H", "1a", 0.885, 0.575, 0.7975], ["C", "1a", 0.0276, 0.3804, 0.5352], ["C", "1a", 0.0397, 0.4436, 0.7732], ["C", "1a", 0.0479, 0.5277, 0.4341], ["C", "1a", 0.0586, 0.6607, 0.8052], ["C", "1a", 0.0693, 0.2769, 0.4765], ["C", "1a", 0.1071, 0.5728, 0.2725], ["C", "1a", 0.1246, 0.322, 0.3158], ["C", "1a", 0.1439, 0.4665, 0.2155], ["C", "1a", 0.18, 0.4275, 0.7687], ["C", "1a", 0.1983, 0.6438, 0.7989], ["C", "1a", 0.259, 0.5278, 0.7802], ["C", "1a", 0.276, 0.8961, 0.2917], ["C", "1a", 0.2831, 0.9283, 0.4037], ["C", "1a", 0.3973, 0.8499, 0.2014], ["C", "1a", 0.4107, 0.9163, 0.424], ["C", "1a", 0.4327, 0.2519, 0.9819], ["C", "1a", 0.457, 0.3319, 0.4519], ["C", "1a", 0.4829, 0.4805, 0.3608], ["C", "1a", 0.5088, 0.2609, 0.062], ["C", "1a", 0.5116, 0.2743, 0.8298], ["C", "1a", 0.524, 0.8342, 0.2243], ["C", "1a", 0.5303, 0.8701, 0.3337], ["C", "1a", 0.5792, 0.2643, 0.438], ["C", "1a", 0.5954, 0.6652, 0.9446], ["C", "1a", 0.599, 0.6844, 0.8066], ["C", "1a", 0.6338, 0.5637, 0.2537], ["C", "1a", 0.6666, 0.2849, 0.9879], ["C", "1a", 0.6679, 0.7783, 0.9487], ["C", "1a", 0.6713, 0.3003, 0.7525], ["C", "1a", 0.6762, 0.8161, 0.6682], ["C", "1a", 0.728, 0.3423, 0.3329], ["C", "1a", 0.7458, 0.9088, 0.8089], ["C", "1a", 0.7476, 0.9266, 0.6715], ["C", "1a", 0.7491, 0.307, 0.8313], ["C", "1a", 0.7554, 0.495, 0.24], ["C", "1a", 0.9794, 0.5628, 0.7929], ["P", "1a", 0.6742, 0.7592, 0.1225], ["P", "1a", 0.9508, 0.3141, 0.7458], ["O", "1a", 0.8289, 0.8321, 0.0781], ["O", "1a", 0.9851, 0.1632, 0.8159], ["Br", "1a", 0.2616, 0.9583, 0.8715], ["Br", "1a", 0.9458, 0.0676, 0.2147]]}}, "measured": ["Measured at 213 K: a = 9.973 Å, b = 10.191 Å, c = 10.538 Å, α = 65.32°, β = 63.49° and γ = 89.44° (Inorganic Chemistry, 2001; COD 4319955). The relaxed volume is 5.0% smaller. In the measured cell, the relaxed fractional coordinates put every atom but H within 0.27 Å of its measured place, and every H within 0.49 Å. A measured place of H is often rough, above all where it was found with X-rays, which hardly see H and put it too near the atom that it is bonded to."], "notes_on_the_results": {"notes": ["DFT reaches this structure both by itself and after a learned potential has taken the relaxation's first steps. No distortion of lower symmetry was looked for, except any that an order of spins or orbitals brings, so the crystal may be unstable against one.", "Its volume ends 5% smaller than in the measured structure from which it began. The calculation leaves out thermal and zero-point expansion.", "Through its 2 O and 2 Br, Mn shares corners with 2 P. Through its 3 C and 1 O, each P shares a corner with 1 Mn.", "The strongest bonds, judged by their lengths, form separate MnH₃₀C₃₆P₂O₂Br₂ groups, and the shortest contact between those is H–H at 2.10 Å. Between atoms other than H it is C–C at 3.25 Å.", "The formation energy is relative to antiferromagnetic δ-Mn (lower in r²SCAN+rVV10 than its usual form), H₂ molecules, graphite, black P (measured enthalpies usually start from red P or else from white P, which lies higher), O₂ molecules and solid Br₂.", "The magnetic order is undecided, since the lowest states are too close to rank with confidence. The spins lie 9.8 Å or more apart and hardly couple, so they would be paramagnetic at all but the lowest temperatures.", "The band gap runs from the top of the valence bands at the zone-boundary point k = (0, 0.5, 0) in the majority spin to the bottom of the conduction bands at the zone-boundary point k = (0.5, 0, 0) in the other. The least direct gap within one spin lies at the zone-boundary point k = (0.5, 0, 0). Here k is in the reciprocal axes of the conventional cell."]}, "run_times": {"relaxation_and_ground_state": ["The learned potential PET-OMat, first guess at the structure, which DFT may not use (73 atoms): 63 s on 4 vCPUs (AMD EPYC).", "r²SCAN+rVV10 single point, 16 runs (spin-polarised): from 11 s (73 atoms, 8 k-points, light settings) to 8.8 min (73 atoms, 4×4×4 k-mesh) on 16 vCPUs, summing to 21 min.", "r²SCAN+rVV10 relaxation, 5 runs (spin-polarised): from 21 s (73 atoms, 12 k-points, 2 steps) to 95 s (73 atoms, 4×4×4 k-mesh, 2 steps) on 16 vCPUs (AMD EPYC), summing to 5.7 min.", "r²SCAN+rVV10 single point with band energies, 3 runs (73 atoms, 4×4×4 k-mesh, spin-polarised): from 85 s (bands at 15 k-points) to 5.7 min (bands at 68 k-points) on 16 vCPUs, summing to 9.7 min.", "Together these used 9.8 vCPU-hours."]}}